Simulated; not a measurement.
{"formula": "Ca2Ni2Ge", "space_group": "Fdd2", "property": "relaxed structure and formation energy", "method": {"name": "r²SCAN", "program": "dft", "known_error": "On alloys and other crystals with few anions or none in our tests, it missed measured formation enthalpies by 0.05 eV per atom and volumes by 1.5% on average. Its competing phases and elements may have used any of our builds. Put on one zero, their energies agreed within 0.13 meV per atom in nine of ten, but about one magnetic run in fifty ended in another state."}, "notes": ["A learned potential took the relaxation's first steps, and DFT finished it. No distortion of lower symmetry was looked for, except any that an order of spins or orbitals brings, so the crystal may be unstable against one.", "The hull is built from a list of measured and predicted phases of these elements, in the same method. Most of those were relaxed by a learned potential and then loosely by DFT, which in a few left the potential's cell as it was.", "In our tests the cohesive energies of 22 transition metals missed by 0.4 eV per atom on average, and a compound carries its elements' errors in proportion.", "The states at the Fermi level are averaged over about 0.1 eV.", "The formation energy is relative to fcc Ca, ferromagnetic fcc Ni and diamond Ge."], "structure": {"cell": {"a": 9.313, "b": 14.908, "c": 5.494}, "sites": [["Ca", "16b", 0.0827, 0.202, 0], ["Ni", "16b", 0.0925, 0.1272, 0.4955], ["Ge", "8a", 0, 0, 0.2787]], "relaxed_in": "r²SCAN", "before_relaxation": {"source": "a guess, made by putting other elements into another crystal's structure, and relaxing or resizing it with learned potentials", "space_group": "Fdd2", "cell": {"a": 9.351, "b": 14.893, "c": 5.483}, "sites": [["Ca", "16b", 0.0832, 0.2022, 0], ["Ni", "16b", 0.092, 0.1272, 0.4932], ["Ge", "8a", 0, 0, 0.2769]]}}, "values": {"formation_energy_eV_per_atom": -0.411, "energy_above_hull_meV_per_atom": 35, "cohesive_energy_eV_per_atom": 3.88, "band_gap_eV": 0.0, "states_at_fermi_level_per_eV_per_atom": 0.37, "unenhanced_sommerfeld_coefficient_mJ_per_K2_per_mol_of_atoms": 0.87, "density_g_per_cm3": 4.71, "volume_Å3_per_atom": 19.07, "magnetic_order": "none", "dimensions_of_bonding": 3, "is_polar": true, "nearest_neighbours_Å": {"Ni–Ge": 2.35, "Ca–Ni": 2.87}, "neighbours": {"Ca": "6 Ni at 2.87 to 3.04 Å, 4 Ge at 3.11 to 3.46 Å and 5 Ca (1 at 3.43, 2 at 3.46 and 2 at 3.55 Å)", "Ni": "2 Ge at 2.35 and 2.40 Å (151° apart), 2 Ni at 2.70 Å and 6 Ca at 2.87 to 3.04 Å", "Ge": "4 Ni (2 at 2.35 and 2 at 2.40 Å) and 8 Ca at 3.11 to 3.46 Å [icosahedron]"}, "lowest_mixture_of_other_formulas": [{"formula": "Ca4Ni4Ge3", "space_group": "Cmcm", "share_of_atoms": 0.44, "formation_energy_eV_per_atom": -0.534, "structure_is_from": "the Materials Project"}, {"formula": "CaNi3", "space_group": "R-3m", "share_of_atoms": 0.32, "formation_energy_eV_per_atom": -0.115, "structure_is_from": "the Materials Project"}, {"formula": "Ca2Ge", "space_group": "Pnma", "share_of_atoms": 0.24, "formation_energy_eV_per_atom": -0.723, "structure_is_from": "the Materials Project"}], "energy_above_that_mixture_meV_per_atom": 35}, "notes_on_the_results": {"notes": ["Another structure of this formula, one built by analogy with a form of Ca₂Pt₂Ge, in space group C2/c, lies 6 meV per atom above the crystal.", "The relaxed crystal is itself among the listed phases, one built by analogy with a form of Ca₂Pd₂Ge.", "No lower state came from starting with parallel spins."]}, "run_times": {"relaxation_and_ground_state": ["The learned potential PET-OMat, first guess at the structure, which DFT may not use (10 atoms): 8 s on 4 vCPUs (Intel Xeon).", "r²SCAN single point, 5 runs (10 atoms): from 20 s (192 k-points, light settings) to 43 s (480 k-points) on 4 vCPUs, summing to 2.6 min.", "r²SCAN relaxation (10 atoms, 245 k-points, 5 steps): 24 s on 16 vCPUs (AMD EPYC).", "r²SCAN single point with band energies (10 atoms, 240 k-points, bands at 188 k-points): 65 s on 16 vCPUs (AMD EPYC).", "Together these used 35 vCPU-minutes."]}}